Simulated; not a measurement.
{"formula": "Eu2SBr2", "space_group": "R-3m", "property": "band gap", "method": {"name": "HSE06, without phonons or spin–orbit coupling", "program": "our DFT code", "known_error": "In our tests on three rock-salt chalcogenides of divalent europium, HSE06's gap was 1 to 1.5 eV narrower than the measured one, and we have no test on its other compounds."}, "notes": ["The least direct gap is taken within one spin.", "With divalent europium this gap depends on the code: VASP's is usually about 0.3 eV narrower than our DFT code's.", "HSE06 with spin–orbit coupling isn't set up here for magnets.", "Coordinates of k are in the reciprocal axes of the conventional cell.", "The remaining notes are on the crystal's structure and ground state.", "r²SCAN can make the volume of a compound of divalent Eu 5% too small.", "r²SCAN puts europium's filled 4f states too high, so the real gap may be much wider than r²SCAN's.", "r²SCAN+rVV10 can choose the wrong magnetic order, or give one to a crystal that really has none."], "caution": "The crystal's structure or ground state is in some doubt; see the notes after the results.", "structure": {"cell": {"a": 4.256, "c": 29.245}, "sites": [["Eu", "6c", 0, 0, 0.3898], ["S", "3a", 0, 0, 0], ["Br", "6c", 0, 0, 0.219]], "relaxed_in": "r²SCAN+rVV10", "starting_structure": "a calculated one from the Alexandria database"}, "values": {"band_gap_eV": 1.76, "gap_type": "indirect", "valence_top_at": "Γ", "conduction_bottom_at": "zone-boundary point k = (0, 0.5, 1)", "least_direct_gap_eV": 1.94, "least_direct_gap_at": "zone-boundary point k = (0, 0.5, 1)", "band_gap_with_spin_orbit_eV": null}, "ground_state": {"method": "r²SCAN+rVV10", "program": "our DFT code", "energy_above_hull_meV_per_atom": 57, "band_gap_eV": 0.18, "magnetic_order": "ferromagnetic", "kind_of_order_is_decided_in_this_method": false}, "notes_on_the_results": {"notes": ["Both edges belong to the majority spin.", "The remaining notes are on the crystal's structure and ground state.", "The magnetic order is undecided, since the lowest states are too close to rank with confidence."]}, "run_times": {"this_property": ["Our DFT code, HSE06 single point with band energies (5 atoms, 50 k-points, bands at 2 k-points, spin-polarised): 29 s on 16 vCPUs (Intel Xeon)."]}}